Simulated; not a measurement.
{"formula": "La3Rh4In4", "space_group": "Immm", "property": "optical response and colour of a metal", "method": {"name": "r²SCAN", "program": "dft", "known_error": "In our tests on 21 metals, its reflectance near 633 nm missed the measured one by 4 percentage points in the median, but by 19 to 28 in copper, TiN and AuAl₂, and in an earlier test by 38 in VN."}, "notes": ["The spectrum is that of independent particles, without local fields or spin–orbit coupling. The free electrons' damping isn't calculated, but taken as 0.1 eV. The transitions between bands are smeared by 0.1 eV, and their lifetimes, which would smooth peaks and dips, are left out.", "A reflectance is a flat surface's at normal incidence, and the colour is that of its mirror reflection in daylight. They and ε are means over polarisations. The film is free-standing and has that mean ε, and the sunlight is AM1.5G. The sphere is far smaller than the wavelength, and a value for a range is a mean over photon energy.", "r²SCAN misplaces the f levels of La, so the transitions from or to them are unreliable.", "The lowest plasmon is taken as the first energy at which ε₁ rises through zero with an ε₂ under 2, or under 5 if that zero is sharp. The strongest peak of energy loss can lie far higher. Over 8 eV ε₁ often grazes zero, so the plasmon can be many eV wide, and another zero could have counted. Its energy hasn't been tested against measurement."], "structure": {"cell": {"a": 4.035, "b": 8.084, "c": 15.2}, "sites": [["La", "2a", 0, 0, 0], ["La", "4j", 0.5, 0, 0.3863], ["Rh", "4h", 0, 0.2251, 0.5], ["Rh", "4i", 0, 0, 0.2369], ["In", "8l", 0, 0.3078, 0.326]], "relaxed_in": "r²SCAN", "starting_structure": "a calculated one from the Alexandria database"}, "values": {"unscreened_plasma_energy_of_free_electrons_eV": 3.32, "least_unscreened_plasma_energy_over_polarisations_eV": 2.65, "polarisation_of_plasmon_and_onset": "along a", "lowest_plasmon_eV": 11.63, "interband_onset_eV": null, "reflectance_percent": {"450 nm": 55, "550 nm": 56, "633 nm": 56, "650 nm": 57}, "permittivity_at_633_nm": {"ε1": -1.2, "ε2": 22}, "interband_ε2": {"0.5 eV": 67, "0.75 eV": 53, "1 eV": 36, "1.25 eV": 29, "1.5 eV": 25, "2 eV": 21, "3 eV": 13, "5 eV": 5.9}, "plasmonic_quality_−ε1/ε2_at_633_nm": 0.05, "colour_CIELAB": {"L*": 79, "a*": 1, "b*": 1, "C*": 1}, "sunlight_absorbed_by_an_opaque_piece_percent": 41, "daylight_through_a_10_nm_film_percent": 22, "width_of_hyperbolic_range_eV": 0.0, "absorption_of_a_small_sphere_in_water_um2_per_um3": {"400 to 700 nm": 15, "700 to 1350 nm": 5.2}, "mean_interband_ε2_from_800_to_2500_nm": 40}, "ground_state": {"method": "r²SCAN", "program": "dft", "energy_above_hull_meV_per_atom": 46, "magnetic_order": "none"}, "notes_on_the_results": {"notes": ["The free electrons' plasma energy is 3.32 eV (4.1 along a, 3.0 along b and 2.7 along c). The plasmon is given for light polarised along a, where the crystal conducts best. That polarisation's ε₁ first rises through zero at 1.06 eV, but with an ε₂ of 28 that is too damped to count as a plasmon. The lowest zero that is sharp, or has little loss, is the plasmon at 11.63 eV.", "For light polarised along a, the ε₂ of the transitions between bands is already over 1 at 0.3 eV, the lowest energy that is looked at, so no onset is given. A clear window, in which it stays under 1 just above the plasmon, is looked for only where the plasmon lies under 5 eV.", "At 633 nm, by axis, ε is 1.9 + 25i along a, −3.2 + 21i along b and −2.3 + 19i along c. Depending on the polarisation, it reflects 56% along a, 57% along b and 55% along c, a contrast of 2 points.", "The absorption of a small sphere of it in water has no strong, clear peak between 0.5 and 5 eV, but rises to 87 μm² per μm³ by 5 eV. The sphere's plasmon needs ε₁ near −3.5 and a small ε₂.", "From 1.06 eV to 2.11 eV, ε₁ is negative for one polarisation and positive for another, and that is the widest of several such stretches. But to count as hyperbolic it has to be larger in size than ε₂ in both, and no such range is 0.05 eV wide. Within that stretch it comes nearest at 1.60 eV, where ε is 4.0 + 26i along a, −1.0 + 26i along b and −5.2 + 22i along c."]}, "run_times": {"this_property": ["r²SCAN single point with independent-particle optics (11 atoms, 288 k-points, 144-point k-mesh for the optics, 206 bands, k·p interpolation between the k-points): 3.5 min on 4 vCPUs (Intel Xeon)."]}}